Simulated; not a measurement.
{"property": "capture of carriers at a defect's level", "host": "monoclinic HfO₂", "formula": "HfO2", "space_group": "P2_1/c", "defect": "S on a site of O next to an interstitial Cu", "symbol": "S_O–Cu_i", "level": "(+3/+2)", "lies_on": "site 2 of O's 2 kinds (3 Hf at a mean 2.08 Å in the crystal)", "method": "Every value is calculated by DFT, and not measured, in our plane-wave PAW DFT code. Each is under its method's name: the screened hybrid HSE06; DD-r²SCAN, which is r²SCAN with a share of 1/ε∞ = 0.22 of unscreened exact exchange; the middle-range hybrid HISS; or plain r²SCAN, whose gap is too narrow. The cell has 144 sites, on r²SCAN's lattice, with one mean-value k-point and smooth cutoffs centred on 510 eV (HSE06 and HISS) and 540 eV (DD-r²SCAN and r²SCAN). Each charge's start came from a search of many sites, shapes and spins in r²SCAN and HSE06, on an earlier build. HSE06 relaxed those starts. To find two states that a downhill path joins, one charge's structure is then given the other charge and relaxed. Each method relaxed both states at those spins, and followed each along the line through the minima, with closed shells kept unpolarised. Lower electronic states were searched for at both minima's structures, and not at the other points. The points take a looser SCF tolerance than the default, which moved a test's energy by under 0.2 meV. Where the carrier leaves its orbital on the defect, the difference of the two curves is extended as a straight line. Levels have Kumagai and Oba's correction (Phys. Rev. B 89, 195205), and count from that method's own band edges. The ions beyond the cell are added, as a second vibration that a point charge displaces, to the relaxation energies, Huang–Rhys factors, light, barriers and cross-sections. Cross-sections follow Alkauskas, Yan and Van de Walle (Phys. Rev. B 90, 075202), on each method's anharmonic curves. All take HSE06's electron–phonon coupling with the bands within 26 meV of the edge, uncorrected for the cell's charge, and a point charge's Sommerfeld factor at HSE06's harmonic mean mass. That analysis is by our own code. There is no spin–orbit coupling, dispersion term, vibrational entropy or narrowing of the gap by vibrations.", "lab_check": {"result": "This kind missed most of the marks that were set before it was compared with measurements. Only its levels passed. The figures are HSE06's, mostly for Si, Ge and GaN, and no gate oxide or silicon nitride was checked.", "levels": "Passed in HSE06 and DD-r²SCAN, and missed in the other two. 55 of 57 were found, and missed by 0.13 eV on average (10% of the gap), and by up to 0.67. DD-r²SCAN's missed by 0.13, HISS's by 0.18 and r²SCAN's by 0.28. Differences within a host missed by 0.14 eV, which is 90% of their mean size, though those over 0.2 eV had the right sign in 93% of pairs. The only three in oxides (Ga₂O₃ and ZnO) were all about 0.4 eV too shallow (34 to 71% of their depth). HSE06's gaps of GaN and AlN are 8% too narrow, and the other hybrids' 5 to 16% too wide. Oxides' gaps may be further off.", "relaxation_energies": "Missed. 20 were too large by 0.17 eV on average (53% of the measured mean), as an offset and not a factor, and the other hybrids' were larger still. In GaN about 0.07 eV of that comes from how the measured ones are defined. Changes within a host were good to 28%, and those over 0.1 eV had the right sign in 96% of pairs. Ten phonon energies were 37% too low, largely as they leave out the ions beyond the cell.", "light": "Missed. All 16 energies were too low, by 0.45 eV on average (17%; DD-r²SCAN's missed by 12% and HISS's by 11%) and by up to 1.3 in ZnO, though changes over 0.2 eV within a host all had the right sign. Ten widths in GaN were within 11% on average, but their order was unreliable.", "cross_sections": "Missed badly. 30 of 44 got a value. The 16 that release under three times their relaxation energy were off by a median factor of 10, and by up to 10⁵. The other 14 were off by a median factor of about 6,000, and by up to 10¹⁰ or more, nearly all too low, as were all 7 at attractive centres.", "barriers": "Missed. The cross-sections' own had a value for only 11, which missed by 0.02 eV on average, or as much as their size. Of the 16 classical barriers on the curves, 8 were under 0.1 eV, and the rest were 0.12 to 2.3 eV. So a high barrier or a small cross-section here doesn't show that the real capture is slow."}, "known_error": "A random sample, of 69 levels of 25 defects, was repeated in HSE06 in a cell about twice as large, at one k-point. In gaps over 2 eV the levels moved by 0.3% of the gap on average, the relaxation energies by 1.5% of their mean and the barriers by 5% of theirs. In narrower gaps those were 1.3%, 7% and 27%, the last mostly in a few cases. Cross-sections typically moved under twofold, but at worst by over 10⁵ (in Ge). By the later, fuller set of those repeats, about one in nine distances between the minima, and one in seven Huang–Rhys factors, moved by 10% or more. Searching 26 crossings in all coordinates changed their barriers by about 20% of their mean, and lowered 5 by over 0.1 eV. In a small cell, VASP's HSE06 repeated 172 sums of the two relaxation energies to 0.3% of their mean in the wider gaps, and to 0.5% in the narrower. In one more it ended in another electronic state, and was 55% higher. A barrier that rests on an extended curve is rough. Searching 61 defects again, with three times the random moves, found a lower state at 7 of their 183 stable charges (4%).", "definitions": "Q is the mass-weighted distance along the straight line from the higher charge's minimum (x = 0) to the lower's (x = 1). A charge's relaxation energy is its energy at the other's structure above its own minimum. Its phonon energy is from the cell's curvature along Q about that minimum, and its Huang–Rhys factor counts the phonons in its relaxation. A barrier on the curves is the least classical energy at which the two states meet, with the carrier at its band's edge. Tunnelling or a crossing off the line can make a real activation energy far lower, and a repulsive centre's field adds to it. Marcus's is (released − λ)²/4λ, for the mean relaxation energy λ, where the two are within twofold. A capture is inverted if it releases more than the final charge's relaxation energy. Light's energies are vertical ones, between the level and that band's edge. They're given where they lie in the gap and both charges keep the carrier on the defect, and don't show that it glows. A width is at half height, for a Gaussian. It takes one vibration along the line for all those in the cell, and so is narrower than they would give wherever soft and stiff ones both take part. A cross-section is for direct capture by many phonons alone, into one final structure, and is the coefficient over √(3kT/m), with the density-of-states mass. It leaves out capture through excited or hydrogen-like states, other vibrations, Auger capture and light, so a real one can be far larger. The carrier is taken to be in its band, though many oxides trap holes by themselves. A host's atom between the sites, with an empty site beside it, has sometimes just swung aside by about 1 Å, with its bonds whole. A small v is a vacancy.", "notes_with_values_in_HSE06_unless_they_name_another_method": ["In this host HSE06 traps a hole with no defect, about 0.11 eV from its band's edge. So a defect binds one only by as much as its level is deeper than that.", "Some of these results are doubtful; see the notes after them."], "band_gap_eV": {"HSE06": 5.72, "DD-r²SCAN": 6.58, "HISS": 6.58, "r²SCAN": 4.59}, "level_above_valence_band_eV": {"HSE06": 1.43, "DD-r²SCAN": 1.59, "HISS": 1.92, "r²SCAN": 0.58}, "distance_between_the_minima_u½Å": {"HSE06": 9.01, "DD-r²SCAN": 9.02, "HISS": 8.98, "r²SCAN": 8.97}, "longest_move_of_an_atom_Å": {"HSE06": 0.97, "DD-r²SCAN": 0.99, "HISS": 0.99, "r²SCAN": 1.0}, "part_of_each_relaxation_energy_from_ions_beyond_the_cell_eV": 0.28, "states": [{"charge": 3, "net_spin_μB": 0, "structure_in_HSE06": "One S lies between the sites, with 1 O at 1.69 Å and 4 Hf at 2.44 to 2.99 Å. One Cu lies between the sites, with 3 O at 1.86 to 2.30 Å and 2 Hf at 2.56 Å. A 3-fold site of O is empty, 1.43 Å from the S and 1.74 Å from the Cu. Those two atoms are 2.88 Å apart.", "relaxation_energy_eV": {"HSE06": 1.21, "DD-r²SCAN": 1.1, "HISS": 1.46, "r²SCAN": 0.63}, "phonon_energy_meV": {"HSE06": 38, "DD-r²SCAN": 40, "HISS": 42, "r²SCAN": 35}, "Huang_Rhys_factor": {"HSE06": 27.0, "DD-r²SCAN": 24.0, "HISS": 32.0, "r²SCAN": 13.0}}, {"charge": 2, "net_spin_μB": 1, "structure_in_HSE06": "One S lies 0.48 Å from a 3-fold site of O, with 1 Cu at 2.20 Å, 3 Hf at 2.38 to 2.46 Å and 8 O at 2.67 to 3.02 Å. One Cu lies between the sites, with 3 O at 1.91 to 1.93 Å, 1 S at 2.20 Å and 2 Hf at 2.58 to 2.63 Å. Those two atoms are 2.20 Å apart. Only an atom's twelve nearest neighbours are counted, and others may be as near as the last.", "relaxation_energy_eV": {"HSE06": 3.42, "DD-r²SCAN": 3.73, "HISS": 3.7, "r²SCAN": 3.36}, "phonon_energy_meV": {"HSE06": 27, "DD-r²SCAN": 28, "HISS": 28, "r²SCAN": 26}, "Huang_Rhys_factor": {"HSE06": 120.0, "DD-r²SCAN": 130.0, "HISS": 120.0, "r²SCAN": 120.0}}], "electron_capture": {"reaction": "S_O–Cu_i(+3) + e⁻ → S_O–Cu_i(+2)", "centre": "attractive", "energy_released_eV": {"HSE06": 4.29, "DD-r²SCAN": 4.99, "HISS": 4.65, "r²SCAN": 4.01}, "barrier_rests_on_an_extended_curve_in": "HSE06, DD-r²SCAN, HISS and r²SCAN", "barrier_on_the_curves_eV": {"HSE06": "1.6 to over 2.5, by where the extension begins", "DD-r²SCAN": "1.2 to over 2.5, by where the extension begins", "HISS": "0.8 to over 2.5, by where the extension begins", "r²SCAN": 0.06}, "emitted_light_eV": {"HSE06": 0.87, "DD-r²SCAN": 1.26, "HISS": 0.95, "r²SCAN": 0.65}, "absorbed_light_that_frees_the_carrier_eV": {"HSE06": 5.5, "DD-r²SCAN": 6.09, "HISS": 6.12}, "doubts_on_the_cross_section": "In r²SCAN the curves cross close to the minimum at which the coupling was taken, where a coupling that is linear in the move vanishes, so the cross-section may be off tenfold or more, mostly by being too small. The coupling was taken at a minimum beyond the stretch over which the curves follow one orbital, so it may be another orbital's. An attractive centre often captures much faster through its hydrogen-like states.", "direct_multiphonon_cross_section_at_300_K_cm²": {"r²SCAN": 1.5e-14}, "in_HSE06": {"coupling_eV_per_u½Å": 0.072, "coupling_taken_at": "S_O–Cu_i(+3)", "Sommerfeld_factor_at_300_K": 31.0}}, "hole_capture": {"reaction": "S_O–Cu_i(+2) + h⁺ → S_O–Cu_i(+3)", "centre": "repulsive", "energy_released_eV": {"HSE06": 1.43, "DD-r²SCAN": 1.59, "HISS": 1.92, "r²SCAN": 0.58}, "barrier_on_the_curves_eV": {"HSE06": 0.04, "DD-r²SCAN": "not found, as the level stops moving", "HISS": "not found, as the level stops moving", "r²SCAN": 0.0}, "emitted_light_eV": {"HSE06": 0.22, "DD-r²SCAN": 0.5, "HISS": 0.46}, "absorbed_light_that_frees_the_carrier_eV": {"HSE06": 4.85, "DD-r²SCAN": 5.32, "HISS": 5.62, "r²SCAN": 3.94}, "doubts_on_the_cross_section": "The coupling was taken at a minimum beyond the stretch over which the curves follow one orbital, so it may be another orbital's. A point charge overstates the repulsion of so heavy or weakly screened a carrier.", "direct_multiphonon_cross_section_at_300_K_cm²": {"HSE06": 1.1e-19, "r²SCAN": 3.3e-19}, "in_HSE06": {"coupling_eV_per_u½Å": 0.007, "coupling_taken_at": "S_O–Cu_i(+3)", "Sommerfeld_factor_at_300_K": 6.9e-06, "coefficient_at_300_K_cm³_per_s": 7.4e-13, "cross_section_cm²": {"150 K": 3.1e-21, "450 K": 6.2e-19}, "its_activation_energy_near_300_K_eV": 0.12}}, "agreement_between_methods": {"the_level_lies": {"in the gap's lower half": "HSE06, DD-r²SCAN, HISS and r²SCAN"}, "the_electron's_capture_is": {"inverted": "HSE06, DD-r²SCAN, HISS and r²SCAN"}, "the_hole's_capture_is": {"inverted": "HSE06, DD-r²SCAN and HISS", "not inverted": "r²SCAN"}, "range_of_λ_among_the_hybrids_as_percent_of_its_mean": 11}, "atoms_in_HSE06": {"orbital_that_takes_the_carrier": "By Löwdin's projections at x = 0.56 and one k-point, which can make like atoms differ, it has 34% on S1 (mostly p), 17% on Cu1 (mostly d), 11% on O1 (mostly p), 7% on O3 (mostly p) and 7% on O5 (mostly p), and 2% on the half of the atoms that is furthest from the defect.", "bonds_and_near_distances_that_change_most_Å_from_+3_to_+2": ["O1–S1 1.686 → 2.754", "Hf6–S1 3.219 → 3.997", "S1–Cu1 2.875 → 2.205", "Hf5–S1 2.627 → 3.295", "Hf1–S1 2.985 → 2.462", "Hf2–S1 2.789 → 2.415"], "columns": "atom | place at x = 0, in Å from the defect's middle | move to x = 1, in Å | moments at x = 0 and 1, in μB | Bader charges likewise", "nearest_atoms": ["S1 | 0.45 1.11 -0.72 | -0.31 -0.89 0.24 | 0.00 0.11 | -0.06 -1.01", "Cu1 | -0.28 -0.97 1.12 | 0.28 0.08 0.30 | 0.00 0.57 | 0.58 0.96", "O1 | 0.38 2.26 0.51 | -0.17 0.41 0.27 | 0.00 0.00 | -1.27 -1.35", "O2 | 0.39 -2.61 0.54 | 0.03 0.02 0.06 | 0.00 0.08 | -1.32 -1.32", "O3 | -0.64 0.62 2.08 | -0.01 0.09 0.19 | 0.00 0.10 | -1.32 -1.32", "Hf1 | -0.99 -0.89 -2.41 | 0.04 0.04 -0.01 | 0.00 0.00 | 2.75 2.72", "O4 | -0.11 -1.89 3.22 | 0.02 0.08 -0.10 | 0.00 0.07 | -1.36 -1.33", "Hf2 | 1.88 -1.23 -0.22 | 0.08 -0.12 -0.04 | 0.00 0.00 | 2.65 2.64", "Hf3 | -1.70 1.46 0.38 | 0.13 0.14 0.04 | 0.00 0.01 | 2.65 2.69", "O5 | 0.30 0.56 -3.07 | 0.00 0.04 -0.04 | 0.00 0.02 | -1.33 -1.34", "O6 | -2.40 0.28 -1.26 | -0.08 0.08 -0.05 | 0.00 0.00 | -1.41 -1.41", "O7 | 0.81 -1.80 -1.92 | 0.07 -0.14 -0.09 | 0.00 0.00 | -1.36 -1.36", "O8 | -2.43 -2.25 1.52 | 0.00 0.04 0.00 | 0.00 0.00 | -1.41 -1.41", "Hf4 | -1.93 -0.81 3.08 | -0.07 0.05 -0.02 | 0.00 0.00 | 2.74 2.73", "Hf5 | 1.98 1.79 -2.75 | -0.01 -0.03 0.01 | 0.00 0.00 | 2.75 2.79", "Hf6 | 1.62 4.06 -0.18 | -0.10 -0.11 0.07 | 0.00 0.00 | 2.78 2.78"]}, "curves_in_HSE06": {"columns": "x | Q in u½Å | the cell's energy in eV above its own minimum, of S_O–Cu_i(+3) | of S_O–Cu_i(+2). Brackets mark a point that the curve leaves out, as one charge's electrons are changing their state there or before it, and a dash one that wasn't obtained.", "points": ["-0.37 | -3.34 | 2.607 | –", "-0.28 | -2.52 | 1.417 | –", "-0.19 | -1.73 | 0.623 | –", "-0.11 | -0.97 | 0.184 | (3.501)", "0.00 | 0.00 | 0.000 | (3.140)", "0.11 | 1.00 | 0.158 | (2.465)", "0.22 | 2.00 | 0.558 | (1.952)", "0.33 | 3.00 | 1.087 | (1.637)", "0.44 | 4.00 | 1.538 | (1.495)", "0.56 | 5.01 | 1.674 | 1.349", "0.67 | 6.01 | 1.530 | 0.784", "0.78 | 7.01 | 1.238 | 0.349", "0.89 | 8.01 | 1.004 | 0.087", "1.00 | 9.01 | 0.925 | 0.000", "1.14 | 10.28 | 1.062 | 0.138", "1.29 | 11.66 | 1.515 | 0.594", "1.45 | 13.11 | 2.310 | 1.390", "1.63 | 14.66 | 3.509 | 2.588"]}, "host_crystal": {"primitive_cell_Å": ["5.1136 0.0000 -0.0068", "0.0000 5.1816 0.0000", "-0.8647 0.0000 5.2237"], "supercell_matrix": [[-1, 2, -1], [1, 2, 1], [2, -1, -1]], "nearest_image_Å": 12.4, "means_over_directions_in_r²SCAN": {"optical_permittivity": 4.55, "static_permittivity": 17.6, "mean_longitudinal_optical_phonon_meV": 83}, "masses_of_one_band_and_valley_in_HSE06": {"electron": {"density_of_states": 1.6, "harmonic_mean": 1.3}, "hole": {"density_of_states": 3.1, "harmonic_mean": 2.7}}}, "notes_on_the_results": {"notes_with_values_in_HSE06_unless_they_name_another_method": ["In S_O–Cu_i(+3), S has left its site.", "S_O–Cu_i(+3) is never the lowest charge (a negative U), by at least 0.40 eV: +4 and +2 are equal at 1.52 eV from the valence band's edge.", "This S_O–Cu_i(+2) lies 0.30 eV above the lowest that was found at that charge, and so is metastable. The level between the two charges' lowest states is at 1.12 eV from the valence band's edge.", "In HSE06, HISS and r²SCAN the carrier changes its orbital on the defect between the minima. The curves keep to one orbital, so barriers beyond that change are less sure.", "In HSE06, DD-r²SCAN, HISS and r²SCAN a curve has a hump between the minima, so the straight line is a poor path, and its barriers, phonon energies and cross-sections may be far off.", "In DD-r²SCAN and HISS the level stops moving along the line before it reaches the valence band. An excited state, which an extended curve may follow, or other motions could still take it there, so this doesn't show that holes are captured slowly.", "In DD-r²SCAN the curves leave out one or more points at or between the minima, from where the energy or slope breaks from their trend, so barriers beyond that are less sure."]}, "run_times": ["HSE06 relaxation and search for lower electronic states in our DFT code, 4 runs (145 atoms): 29 to 63 s each on one H100.", "HSE06 in our DFT code: both charges' relaxations, the points of both curves, and the searches for lower electronic states (145 atoms): 394 s on one H100.", "HSE06 relaxation of the perfect supercell, and band edges in the primitive cell, in our DFT code (144 atoms): 19 s on one H200.", "HSE06 electron–phonon couplings with the band edges in our DFT code (145 atoms): 162 s on one H100.", "DD-r²SCAN in our DFT code: both charges' relaxations, the points of both curves, and the searches for lower electronic states (145 atoms): 435 s on one H100.", "DD-r²SCAN relaxation of the perfect supercell, and band edges in the primitive cell, in our DFT code (144 atoms): 17 s on one H200.", "HISS in our DFT code: both charges' relaxations, the points of both curves, and the searches for lower electronic states (145 atoms): 480 s on one H100.", "HISS relaxation of the perfect supercell, and band edges in the primitive cell, in our DFT code (144 atoms): 49 s on one H200.", "r²SCAN in our DFT code: both charges' relaxations, the points of both curves, and the searches for lower electronic states (145 atoms): 1,734 s on 32 vCPUs (AMD EPYC 9755).", "r²SCAN relaxation of the perfect supercell, and band edges in the primitive cell, in our DFT code (144 atoms): 20 s on 32 vCPUs (AMD EPYC)."]}